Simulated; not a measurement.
{"series": "Knocking Ge, kicked with any ligands of its own, off bare Ge(100), with buckled dimers (p(2×2)), along the normal, after a modification (4 in the cell, or 3.1 per nm²)", "what_changes": "the modifier, and with it the site", "about": "These values are gathered from the members' own records, and the series may have further members that aren't given here. A pair of members is compared in the methods that have both. The methods disagree on it if two put it in opposite orders, each by more than any stated margin, and it's otherwise too close to tell if one is within that margin. Signs are counted likewise. A percentage is null where the mean size is within the margin. Agreement between methods doesn't show that they're right.", "quantities": [{"quantity": "the least kick that takes it off, in eV", "methods_and_checks": ["Molecular dynamics in r²SCAN in VASP, on few k-points, with each threshold found to within 3%. Where surfaces are compared, each has one site, chosen for its few bonds to the host, and beside a foreign atom if any is. It needn't be the easiest site. A group's atoms all get the same velocity, and the threshold for a recoil of just one of them could be quite different. A sample was searched again in other functionals. Three thresholds in r²SCAN were checked against electron-beam damage. A threshold's largest part is the energy to free an atom, which was checked by 24 elements' cohesive energies, without zero-point or spin–orbit terms. In r²SCAN those are a mean of 0.36 eV (6%) off, and the differences between elements 0.51 eV (25%), of which 94% have the right sign. The three thresholds meet the marks that were set beforehand, but those differences miss theirs, of 20%, so a comparison between elemental solids is rough."], "members": [{"member": "added Cl: GeCl from atom 60, with 3 bonds to Ge", "note": "After a weaker kick it comes back while moving fast sideways, and might then bounce off.", "r²SCAN": 5.94}, {"member": "added F: GeF from atom 50, with 3 bonds to Ge", "note": "After a weaker kick it comes back while moving fast sideways, and might then bounce off.", "r²SCAN": 5.52}, {"member": "added HCl: GeCl from atom 49, with 3 bonds to Ge", "note": "After a weaker kick it comes back while moving fast sideways, and might then bounce off.", "r²SCAN": 6.69}, {"member": "added HF: GeF from atom 49, with 3 bonds to Ge", "note": "After a weaker kick it comes back while moving fast sideways, and might then bounce off.", "r²SCAN": 6.59}, {"member": "added O: Ge from atom 66, with 4 bonds to Ge and O", "note": "GeO leaves. Its own record lists doubts.", "r²SCAN": 4.21}]}, {"quantity": "the frozen removal energy, in eV", "methods_and_checks": ["In VASP, on few k-points. The energy to take the kicked atoms far away with every atom frozen, theirs and the slab's, as single points on the r²SCAN structure. The slab and the free atoms are each neutral, and each the lowest that a few starting spins led to. The other methods start from r²SCAN's electronic states, and only rVV10 has long-range dispersion. Nothing relaxes, so it's more than a desorption energy. It can't be measured."], "members": [{"member": "added Cl: GeCl from atom 60, with 3 bonds to Ge", "r²SCAN": 4.7, "r²SCAN+rVV10": 4.94, "PBEsol": 4.58, "RPBE": 3.65, "HSE06": 4.84}, {"member": "added F: GeF from atom 50, with 3 bonds to Ge", "r²SCAN": 4.55, "r²SCAN+rVV10": 4.72, "PBEsol": 4.4, "RPBE": 3.5, "HSE06": 4.68}, {"member": "added HCl: GeCl from atom 49, with 3 bonds to Ge", "r²SCAN": 5.1, "r²SCAN+rVV10": 5.33, "PBEsol": 5.05, "RPBE": 4.12, "HSE06": 5.17}, {"member": "added HF: GeF from atom 49, with 3 bonds to Ge", "r²SCAN": 5.05, "r²SCAN+rVV10": 5.23, "PBEsol": 5.02, "RPBE": 4.1, "HSE06": 5.12}, {"member": "added O: Ge from atom 66, with 4 bonds to Ge and O", "note": "Its own record lists doubts.", "r²SCAN": 7.3, "r²SCAN+rVV10": 7.46, "PBEsol": 7.34, "RPBE": 6.18, "HSE06": 7.53}], "agreement": {"margin": 0.1, "all methods": {"on_each_member's_sign": {"agree": 5, "disagree": 0}, "on_each_pair's_order": {"agree": 9, "disagree": 0, "too_close_to_tell": 1}}, "r²SCAN+rVV10 against r²SCAN": {"on_each_member's_sign": {"agree": 5, "disagree": 0}, "on_each_pair's_order": {"agree": 9, "disagree": 0, "too_close_to_tell": 1}, "mean_difference": 0.196, "mean_absolute_difference_as_percent_of_the_mean_size": 3.7, "mean_absolute_difference_in_changes_between_members_as_percent_of_their_mean_size": 3.7}, "PBEsol against r²SCAN": {"on_each_member's_sign": {"agree": 5, "disagree": 0}, "on_each_pair's_order": {"agree": 9, "disagree": 0, "too_close_to_tell": 1}, "mean_difference": -0.062, "mean_absolute_difference_as_percent_of_the_mean_size": 1.5, "mean_absolute_difference_in_changes_between_members_as_percent_of_their_mean_size": 8.0}, "RPBE against r²SCAN": {"on_each_member's_sign": {"agree": 5, "disagree": 0}, "on_each_pair's_order": {"agree": 9, "disagree": 0, "too_close_to_tell": 1}, "mean_difference": -1.03, "mean_absolute_difference_as_percent_of_the_mean_size": 19.3, "mean_absolute_difference_in_changes_between_members_as_percent_of_their_mean_size": 6.9}, "HSE06 against r²SCAN": {"on_each_member's_sign": {"agree": 5, "disagree": 0}, "on_each_pair's_order": {"agree": 9, "disagree": 0, "too_close_to_tell": 1}, "mean_difference": 0.128, "mean_absolute_difference_as_percent_of_the_mean_size": 2.4, "mean_absolute_difference_in_changes_between_members_as_percent_of_their_mean_size": 6.6}}}]}